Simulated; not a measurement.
{"material": "amorphous Ti₀.₈Si₀.₂O₂ on 4H-SiC", "family": "amorphous insulators on GaN and silicon carbide", "design": {"channel": "4H-SiC", "host": "Ti", "guest": "Si", "share": 0.2, "nitrogen": 0}, "what": "one periodic stack of amorphous Ti₀.₈Si₀.₂O₂ and 4H-SiC(0001), with two interfaces", "formula": "Ti28C120H24O82Si127", "method": "Quenched from the melt with the learned potential PET-MAD, and partly relaxed in r²SCAN with the channel's inner planes held. The barriers use this stack's line-up, HSE06 edges for the channel, and dielectric-dependent PBE0 edges for the vibrating glass. The channel is two mirrored halves, whose backs are capped with hydrogen and face each other across a gap.", "check_against_measurements": {"summary": "Barriers for holes were compared with 18 photoemission values from three groups, mostly of simple oxides on GaN. A change of insulator within one group's values was 0.63 eV off, against 1.03 eV for predicting no change, but among the metal oxides alone it was hardly better than predicting no change. Barriers for electrons failed the same check (1.6 eV off, no better than no change), and oxynitrides, the interface's own dipole and the other properties are unchecked.", "properties": {"barrier for holes": {"bar": "missed, with an error in a change of 0.63 eV, where 0.5 was allowed and predicting no change gives 1.03", "least_change_taken_as_resolved": "0.65 eV"}}, "failed": {"barrier for electrons": "an error in a change of 1.63 eV, against a bar of 0.50 and 1.60 for predicting no change"}}, "caveats": ["The hybrid's gaps of these glasses can miss those of real films by about 2 eV either way. Silica's is 9.9 eV against a measured 8.9 (Afanas'ev and Stesmans, 2000), and MgO's barriers on GaN are 2.3 eV for holes and 0.1 for electrons, against a measured 1.2 and 2.8 (Supardan and colleagues, 2019)."], "caution": "Some of these results are doubtful; see the notes after them.", "quench_ps": 13.8, "barriers_ev": {"electrons": -0.276, "holes": 2.395}, "r2scan_gap_at_one_k_point_ev": 1.747, "largest_force_left_ev_angstrom": 0.077, "structure_from_learned_potential": {"lattice_angstrom": [[9.228, 5.328, 0.0], [-9.228, 5.328, 0.0], [0.0, 0.0, 45.265]], "sites_fractional": [["Si", 0.9962, 0.4987, 0.6045], ["Si", 0.161, 0.8318, 0.6062], ["Si", 0.9972, 0.0014, 0.6048], ["Si", 0.1655, 0.3385, 0.6064], ["Si", 0.3272, 0.6656, 0.6049], ["Si", 0.3299, 0.1675, 0.6054], ["Si", 0.499, 0.5043, 0.606], ["Si", 0.6668, 0.8358, 0.6046], ["Si", 0.497, 0.9987, 0.6057], ["Si", 0.6678, 0.3326, 0.6056], ["Si", 0.8342, 0.6667, 0.6055], ["Si", 0.8324, 0.1655, 0.6041], ["C", 0.162, 0.6666, 0.591], ["C", 0.3303, 0.9994, 0.5924], ["C", 0.1643, 0.1694, 0.5921], ["C", 0.3323, 0.5012, 0.5913], ["C", 0.4974, 0.8323, 0.592], ["C", 0.4999, 0.3349, 0.5929], ["C", 0.667, 0.6683, 0.592], ["C", 0.832, 0.0007, 0.59], ["C", 0.6646, 0.1647, 0.5915], ["C", 0.831, 0.4993, 0.5909], ["C", 0.9983, 0.8355, 0.5913], ["C", 0.9976, 0.3329, 0.5912], ["Si", 0.1656, 0.6667, 0.5497], ["Si", 0.3325, 0.9996, 0.5502], ["Si", 0.1661, 0.1673, 0.5501], ["Si", 0.3331, 0.5, 0.5499], ["Si", 0.4995, 0.8331, 0.55], ["Si", 0.5001, 0.3339, 0.5504], ["Si", 0.6667, 0.6669, 0.5501], ["Si", 0.8332, 0.0001, 0.5491], ["Si", 0.6663, 0.1663, 0.5498], ["Si", 0.8329, 0.4999, 0.5497], ["Si", 0.9998, 0.8337, 0.5499], ["Si", 0.9997, 0.3332, 0.5497], ["C", 0.1667, 0.5, 0.536], ["C", 0.3333, 0.8333, 0.536], ["C", 0.1667, 1.0, 0.536], ["C", 0.3333, 0.3333, 0.536], ["C", 0.5, 0.6667, 0.536], ["C", 0.5, 0.1667, 0.536], ["C", 0.6667, 0.5, 0.536], ["C", 0.8333, 0.8333, 0.536], ["C", 0.6667, 1.0, 0.536], ["C", 0.8333, 0.3333, 0.536], ["C", 0.0, 0.6667, 0.536], ["C", 0.0, 0.1667, 0.536], ["Si", 0.1667, 0.5, 0.4942], ["Si", 0.3333, 0.8333, 0.4942], ["Si", 0.1667, 1.0, 0.4942], ["Si", 0.3333, 0.3333, 0.4942], ["Si", 0.5, 0.6667, 0.4942], ["Si", 0.5, 0.1667, 0.4942], ["Si", 0.6667, 0.5, 0.4942], ["Si", 0.8333, 0.8333, 0.4942], ["Si", 0.6667, 1.0, 0.4942], ["Si", 0.8333, 0.3333, 0.4942], ["Si", 0.0, 0.6667, 0.4942], ["Si", 0.0, 0.1667, 0.4942], ["C", 0.1667, 0.6667, 0.4802], ["C", 0.3333, 0.0, 0.4802], ["C", 0.1667, 0.1667, 0.4802], ["C", 0.3333, 0.5, 0.4802], ["C", 0.5, 0.8333, 0.4802], ["C", 0.5, 0.3333, 0.4802], ["C", 0.6667, 0.6667, 0.4802], ["C", 0.8333, 0.0, 0.4802], ["C", 0.6667, 0.1667, 0.4802], ["C", 0.8333, 0.5, 0.4802], ["C", 0.0, 0.8333, 0.4802], ["C", 0.0, 0.3333, 0.4802], ["Si", 0.1667, 0.6667, 0.4385], ["Si", 0.3333, 0.0, 0.4385], ["Si", 0.1667, 0.1667, 0.4385], ["Si", 0.3333, 0.5, 0.4385], ["Si", 0.5, 0.8333, 0.4385], ["Si", 0.5, 0.3333, 0.4385], ["Si", 0.6667, 0.6667, 0.4385], ["Si", 0.8333, 0.0, 0.4385], ["Si", 0.6667, 0.1667, 0.4385], ["Si", 0.8333, 0.5, 0.4385], ["Si", 0.0, 0.8333, 0.4385], ["Si", 0.0, 0.3333, 0.4385], ["C", 1.0, 0.5, 0.4248], ["C", 0.1667, 0.8333, 0.4248], ["C", 0.0, 0.0, 0.4248], ["C", 0.1667, 0.3333, 0.4248], ["C", 0.3333, 0.6667, 0.4248], ["C", 0.3333, 0.1667, 0.4248], ["C", 0.5, 0.5, 0.4248], ["C", 0.6667, 0.8333, 0.4248], ["C", 0.5, 1.0, 0.4248], ["C", 0.6667, 0.3333, 0.4248], ["C", 0.8333, 0.6667, 0.4248], ["C", 0.8333, 0.1667, 0.4248], ["Si", 1.0, 0.5, 0.3829], ["Si", 0.1667, 0.8333, 0.3829], ["Si", 0.0, 0.0, 0.3829], ["Si", 0.1667, 0.3333, 0.3829], ["Si", 0.3333, 0.6667, 0.3829], ["Si", 0.3333, 0.1667, 0.3829], ["Si", 0.5, 0.5, 0.3829], ["Si", 0.6667, 0.8333, 0.3829], ["Si", 0.5, 1.0, 0.3829], ["Si", 0.6667, 0.3333, 0.3829], ["Si", 0.8333, 0.6667, 0.3829], ["Si", 0.8333, 0.1667, 0.3829], ["C", 0.1667, 0.6667, 0.369], ["C", 0.3333, 0.0, 0.369], ["C", 0.1667, 0.1667, 0.369], ["C", 0.3333, 0.5, 0.369], ["C", 0.5, 0.8333, 0.369], ["C", 0.5, 0.3333, 0.369], ["C", 0.6667, 0.6667, 0.369], ["C", 0.8333, 0.0, 0.369], ["C", 0.6667, 0.1667, 0.369], ["C", 0.8333, 0.5, 0.369], ["C", 0.0, 0.8333, 0.369], ["C", 0.0, 0.3333, 0.369], ["H", 0.1667, 0.6667, 0.3453], ["H", 0.3333, 0.0, 0.3453], ["H", 0.1667, 0.1667, 0.3453], ["H", 0.3333, 0.5, 0.3453], ["H", 0.5, 0.8333, 0.3453], ["H", 0.5, 0.3333, 0.3453], ["H", 0.6667, 0.6667, 0.3453], ["H", 0.8333, 0.0, 0.3453], ["H", 0.6667, 0.1667, 0.3453], ["H", 0.8333, 0.5, 0.3453], ["H", 0.0, 0.8333, 0.3453], ["H", 0.0, 0.3333, 0.3453], ["Si", 0.9997, 0.5013, 0.9998], ["Si", 0.1674, 0.838, 0.0009], ["Si", 0.9952, 0.0049, 0.9987], ["Si", 0.162, 0.3374, 0.0007], ["Si", 0.3329, 0.6735, 0.9984], ["Si", 0.3315, 0.1732, 0.9992], ["Si", 0.4972, 0.4988, 0.999], ["Si", 0.6673, 0.8348, 0.9999], ["Si", 0.5, 0.0004, 0.0028], ["Si", 0.6659, 0.3294, 0.9994], ["Si", 0.8348, 0.6681, 0.9991], ["Si", 0.827, 0.164, 0.0002], ["C", 0.1658, 0.6687, 0.0138], ["C", 0.3329, 0.0054, 0.014], ["C", 0.1641, 0.1697, 0.0134], ["C", 0.3326, 0.5045, 0.0129], ["C", 0.4995, 0.8324, 0.0144], ["C", 0.5006, 0.3349, 0.0135], ["C", 0.6657, 0.6658, 0.0125], ["C", 0.8306, 0.0008, 0.0147], ["C", 0.6652, 0.1666, 0.0154], ["C", 0.832, 0.4999, 0.0132], ["C", 0.9991, 0.8375, 0.0131], ["C", 0.9942, 0.3331, 0.014], ["Si", 0.1666, 0.6667, 0.0555], ["Si", 0.3331, 0.0015, 0.0557], ["Si", 0.166, 0.1669, 0.0553], ["Si", 0.3335, 0.5013, 0.0551], ["Si", 0.4999, 0.8326, 0.0558], ["Si", 0.5003, 0.3336, 0.0552], ["Si", 0.6665, 0.6662, 0.055], ["Si", 0.8329, 0.0002, 0.0557], ["Si", 0.6668, 0.1669, 0.0562], ["Si", 0.833, 0.4999, 0.0552], ["Si", 0.9996, 0.8342, 0.0551], ["Si", 0.9986, 0.3331, 0.0556], ["C", 0.1667, 0.5, 0.0694], ["C", 0.3333, 0.8333, 0.0694], ["C", 0.1667, 1.0, 0.0694], ["C", 0.3333, 0.3333, 0.0694], ["C", 0.5, 0.6667, 0.0694], ["C", 0.5, 0.1667, 0.0694], ["C", 0.6667, 0.5, 0.0694], ["C", 0.8333, 0.8333, 0.0694], ["C", 0.6667, 1.0, 0.0694], ["C", 0.8333, 0.3333, 0.0694], ["C", 0.0, 0.6667, 0.0694], ["C", 0.0, 0.1667, 0.0694], ["Si", 0.1667, 0.5, 0.1112], ["Si", 0.3333, 0.8333, 0.1112], ["Si", 0.1667, 1.0, 0.1112], ["Si", 0.3333, 0.3333, 0.1112], ["Si", 0.5, 0.6667, 0.1112], ["Si", 0.5, 0.1667, 0.1112], ["Si", 0.6667, 0.5, 0.1112], ["Si", 0.8333, 0.8333, 0.1112], ["Si", 0.6667, 1.0, 0.1112], ["Si", 0.8333, 0.3333, 0.1112], ["Si", 0.0, 0.6667, 0.1112], ["Si", 0.0, 0.1667, 0.1112], ["C", 0.1667, 0.6667, 0.1252], ["C", 0.3333, 0.0, 0.1252], ["C", 0.1667, 0.1667, 0.1252], ["C", 0.3333, 0.5, 0.1252], ["C", 0.5, 0.8333, 0.1252], ["C", 0.5, 0.3333, 0.1252], ["C", 0.6667, 0.6667, 0.1252], ["C", 0.8333, 0.0, 0.1252], ["C", 0.6667, 0.1667, 0.1252], ["C", 0.8333, 0.5, 0.1252], ["C", 0.0, 0.8333, 0.1252], ["C", 0.0, 0.3333, 0.1252], ["Si", 0.1667, 0.6667, 0.1669], ["Si", 0.3333, 0.0, 0.1669], ["Si", 0.1667, 0.1667, 0.1669], ["Si", 0.3333, 0.5, 0.1669], ["Si", 0.5, 0.8333, 0.1669], ["Si", 0.5, 0.3333, 0.1669], ["Si", 0.6667, 0.6667, 0.1669], ["Si", 0.8333, 0.0, 0.1669], ["Si", 0.6667, 0.1667, 0.1669], ["Si", 0.8333, 0.5, 0.1669], ["Si", 0.0, 0.8333, 0.1669], ["Si", 0.0, 0.3333, 0.1669], ["C", 1.0, 0.5, 0.1807], ["C", 0.1667, 0.8333, 0.1807], ["C", 0.0, 0.0, 0.1807], ["C", 0.1667, 0.3333, 0.1807], ["C", 0.3333, 0.6667, 0.1807], ["C", 0.3333, 0.1667, 0.1807], ["C", 0.5, 0.5, 0.1807], ["C", 0.6667, 0.8333, 0.1807], ["C", 0.5, 1.0, 0.1807], ["C", 0.6667, 0.3333, 0.1807], ["C", 0.8333, 0.6667, 0.1807], ["C", 0.8333, 0.1667, 0.1807], ["Si", 1.0, 0.5, 0.2225], ["Si", 0.1667, 0.8333, 0.2225], ["Si", 0.0, 0.0, 0.2225], ["Si", 0.1667, 0.3333, 0.2225], ["Si", 0.3333, 0.6667, 0.2225], ["Si", 0.3333, 0.1667, 0.2225], ["Si", 0.5, 0.5, 0.2225], ["Si", 0.6667, 0.8333, 0.2225], ["Si", 0.5, 1.0, 0.2225], ["Si", 0.6667, 0.3333, 0.2225], ["Si", 0.8333, 0.6667, 0.2225], ["Si", 0.8333, 0.1667, 0.2225], ["C", 0.1667, 0.6667, 0.2364], ["C", 0.3333, 0.0, 0.2364], ["C", 0.1667, 0.1667, 0.2364], ["C", 0.3333, 0.5, 0.2364], ["C", 0.5, 0.8333, 0.2364], ["C", 0.5, 0.3333, 0.2364], ["C", 0.6667, 0.6667, 0.2364], ["C", 0.8333, 0.0, 0.2364], ["C", 0.6667, 0.1667, 0.2364], ["C", 0.8333, 0.5, 0.2364], ["C", 0.0, 0.8333, 0.2364], ["C", 0.0, 0.3333, 0.2364], ["H", 0.1667, 0.6667, 0.2601], ["H", 0.3333, 0.0, 0.2601], ["H", 0.1667, 0.1667, 0.2601], ["H", 0.3333, 0.5, 0.2601], ["H", 0.5, 0.8333, 0.2601], ["H", 0.5, 0.3333, 0.2601], ["H", 0.6667, 0.6667, 0.2601], ["H", 0.8333, 0.0, 0.2601], ["H", 0.6667, 0.1667, 0.2601], ["H", 0.8333, 0.5, 0.2601], ["H", 0.0, 0.8333, 0.2601], ["H", 0.0, 0.3333, 0.2601], ["Ti", 0.6601, 0.4156, 0.8962], ["Ti", 0.657, 0.7494, 0.7759], ["O", 0.6795, 0.8396, 0.9639], ["Ti", 0.318, 0.1952, 0.6805], ["O", 0.3441, 0.5329, 0.6872], ["O", 0.2832, 0.3534, 0.9194], ["O", 0.8161, 0.9815, 0.6905], ["O", 0.833, 0.3898, 0.74], ["O", 0.2707, 0.3284, 0.7601], ["O", 0.5166, 0.9492, 0.8498], ["O", 0.1631, 0.1744, 0.7015], ["O", 0.001, 0.3709, 0.6914], ["O", 0.1259, 0.7436, 0.9157], ["O", 0.3723, 0.0725, 0.695], ["O", 0.3616, 0.0506, 0.8047], ["O", 0.7259, 0.1137, 0.758], ["Ti", 0.6923, 0.4897, 0.8196], ["O", 0.956, 0.0938, 0.7495], ["O", 0.9826, 0.4197, 0.8439], ["O", 0.6398, 0.2743, 0.8113], ["Si", 0.1713, 0.6709, 0.7639], ["O", 0.8501, 0.5021, 0.9111], ["O", 0.5148, 0.4133, 0.8039], ["O", 0.6575, 0.7853, 0.8573], ["Ti", 0.3314, 0.8566, 0.941], ["O", 0.11, 0.6008, 0.7966], ["O", 0.1806, 0.8442, 0.9648], ["O", 0.6639, 0.5936, 0.9012], ["O", 0.0357, 0.8121, 0.8012], ["O", 0.8488, 0.6632, 0.6409], ["Ti", 0.4978, 0.0415, 0.8842], ["O", 0.6337, 0.6549, 0.6913], ["Ti", 0.6693, 0.9399, 0.8399], ["O", 0.9763, 0.005, 0.6412], ["O", 0.4658, 0.372, 0.689], ["Si", 0.8329, 0.0022, 0.6547], ["O", 0.198, 0.4308, 0.8113], ["O", 0.1014, 0.9955, 0.8506], ["O", 0.8032, 0.1462, 0.9641], ["O", 0.9471, 0.8031, 0.6945], ["O", 0.7407, 0.6769, 0.8018], ["Ti", 0.1484, 0.1605, 0.7409], ["O", 0.6624, 0.2219, 0.897], ["O", 0.6203, 0.4087, 0.856], ["O", 0.168, 0.5354, 0.8973], ["O", 0.1496, 0.3538, 0.9655], ["Ti", 0.8117, 0.981, 0.9396], ["O", 0.4991, 0.9916, 0.9668], ["Si", 0.3959, 0.3378, 0.9414], ["O", 0.7881, 0.7109, 0.748], ["Ti", 0.7197, 0.2857, 0.7701], ["O", 0.8523, 0.667, 0.963], ["O", 0.6871, 0.3239, 0.6413], ["O", 0.5037, 0.3245, 0.9186], ["O", 0.8533, 0.5036, 0.6884], ["Ti", 0.4534, 0.2116, 0.8275], ["O", 0.01, 0.1067, 0.8088], ["O", 0.9902, 0.4881, 0.6409], ["Ti", 0.3453, 0.4226, 0.7936], ["Ti", 0.8292, 0.3492, 0.6687], ["Ti", 0.9544, 0.2724, 0.8707], ["O", 0.0061, 0.5092, 0.963], ["O", 0.4967, 0.9974, 0.6417], ["Ti", 0.7027, 0.0235, 0.7213], ["O", 0.1668, 0.3617, 0.6419], ["O", 0.0356, 0.6826, 0.748], ["O", 0.7135, 0.9273, 0.7984], ["O", 0.4816, 0.4804, 0.9629], ["O", 0.8114, 0.1116, 0.8537], ["O", 0.52, 0.9218, 0.7075], ["O", 0.8765, 0.6986, 0.8547], ["O", 0.3055, 0.6574, 0.6404], ["O", 0.8221, 0.498, 0.7898], ["Ti", 0.1882, 0.5167, 0.6672], ["O", 0.689, 0.8626, 0.6407], ["Ti", 0.511, 0.0414, 0.6806], ["O", 0.6655, 0.3015, 0.9639], ["O", 0.4139, 0.1221, 0.8634], ["Ti", 0.0583, 0.8128, 0.8409], ["Si", 0.0512, 0.4409, 0.8112], ["O", 0.975, 0.0149, 0.9634], ["Ti", 0.9041, 0.6826, 0.7755], ["O", 0.672, 0.0113, 0.919], ["Si", 0.2048, 0.6988, 0.8895], ["Ti", 0.9946, 0.6985, 0.6686], ["Ti", 0.7729, 0.7527, 0.882], ["Ti", 0.3591, 0.0217, 0.7658], ["O", 0.1401, 0.8201, 0.6419], ["O", 0.5312, 0.1846, 0.7559], ["O", 0.856, 0.9002, 0.908], ["Ti", 0.6398, 0.1441, 0.9386], ["O", 0.286, 0.244, 0.823], ["O", 0.4731, 0.6177, 0.7805], ["O", 0.3334, 0.7018, 0.9622], ["O", 0.3707, 0.8174, 0.8992], ["O", 0.3285, 0.1954, 0.9633], ["O", 0.6838, 0.8577, 0.7387], ["Si", 0.1233, 0.1444, 0.8362], ["Ti", 0.7853, 0.7899, 0.7102], ["O", 0.0972, 0.2396, 0.8606], ["O", 0.3145, 0.8285, 0.7635], ["Ti", 0.004, 0.5031, 0.7186], ["O", 0.3194, 0.1692, 0.6411], ["O", 0.2075, 0.0367, 0.7517], ["Ti", 0.9612, 0.6205, 0.9392], ["O", 0.5023, 0.5227, 0.6416], ["O", 0.8353, 0.1504, 0.6414], ["O", 0.7014, 0.1725, 0.6917], ["O", 0.9735, 0.2585, 0.9115], ["O", 0.1623, 0.5432, 0.743], ["Si", 0.4854, 0.5243, 0.6772], ["O", 0.1262, 0.6465, 0.6883], ["Ti", 0.8794, 0.1107, 0.7838], ["O", 0.9227, 0.3033, 0.7913], ["O", 0.4322, 0.0448, 0.9228], ["O", 0.1653, 0.7383, 0.8577], ["Ti", 0.1438, 0.397, 0.9269]]}, "structure_after_r2scan": {"lattice_angstrom": [[9.228, 5.328, 0.0], [-9.228, 5.328, 0.0], [0.0, 0.0, 45.265]], "sites_fractional": [["Si", 0.9987, 0.4977, 0.6045], ["Si", 0.164, 0.8302, 0.6059], ["Si", 0.9998, 0.9994, 0.6045], ["Si", 0.1683, 0.3367, 0.606], ["Si", 0.3305, 0.6645, 0.6046], ["Si", 0.3321, 0.1659, 0.6052], ["Si", 0.5016, 0.5024, 0.6059], ["Si", 0.6686, 0.8341, 0.6046], ["Si", 0.4994, 0.9973, 0.6054], ["Si", 0.6704, 0.3306, 0.6059], ["Si", 0.8362, 0.6647, 0.6057], ["Si", 0.8346, 0.1633, 0.6041], ["C", 0.1647, 0.6653, 0.591], ["C", 0.3324, 0.9982, 0.5923], ["C", 0.1664, 0.1678, 0.592], ["C", 0.3351, 0.5, 0.5913], ["C", 0.4997, 0.8313, 0.5919], ["C", 0.5023, 0.3335, 0.593], ["C", 0.6691, 0.667, 0.5922], ["C", 0.834, 0.999, 0.5901], ["C", 0.6669, 0.1634, 0.5916], ["C", 0.8328, 0.4978, 0.5911], ["C", 0.0004, 0.8336, 0.5915], ["C", 0.9996, 0.3316, 0.5915], ["Si", 0.1659, 0.6664, 0.5497], ["Si", 0.3328, 0.9993, 0.5502], ["Si", 0.1664, 0.1671, 0.55], ["Si", 0.3336, 0.4998, 0.5499], ["Si", 0.4999, 0.8328, 0.5499], ["Si", 0.5007, 0.3336, 0.5504], ["Si", 0.6672, 0.6667, 0.5501], ["Si", 0.8334, 0.9998, 0.5491], ["Si", 0.6667, 0.166, 0.5498], ["Si", 0.8331, 0.4995, 0.5497], ["Si", 0.0, 0.8333, 0.5499], ["Si", 0.9999, 0.3329, 0.5497], ["C", 0.1667, 0.5, 0.536], ["C", 0.3333, 0.8333, 0.536], ["C", 0.1667, 1.0, 0.536], ["C", 0.3333, 0.3333, 0.536], ["C", 0.5, 0.6667, 0.536], ["C", 0.5, 0.1667, 0.536], ["C", 0.6667, 0.5, 0.536], ["C", 0.8333, 0.8333, 0.536], ["C", 0.6667, 1.0, 0.536], ["C", 0.8333, 0.3333, 0.536], ["C", 0.0, 0.6667, 0.536], ["C", 0.0, 0.1667, 0.536], ["Si", 0.1667, 0.5, 0.4942], ["Si", 0.3333, 0.8333, 0.4942], ["Si", 0.1667, 1.0, 0.4942], ["Si", 0.3333, 0.3333, 0.4942], ["Si", 0.5, 0.6667, 0.4942], ["Si", 0.5, 0.1667, 0.4942], ["Si", 0.6667, 0.5, 0.4942], ["Si", 0.8333, 0.8333, 0.4942], ["Si", 0.6667, 1.0, 0.4942], ["Si", 0.8333, 0.3333, 0.4942], ["Si", 0.0, 0.6667, 0.4942], ["Si", 0.0, 0.1667, 0.4942], ["C", 0.1667, 0.6667, 0.4802], ["C", 0.3333, 0.0, 0.4802], ["C", 0.1667, 0.1667, 0.4802], ["C", 0.3333, 0.5, 0.4802], ["C", 0.5, 0.8333, 0.4802], ["C", 0.5, 0.3333, 0.4802], ["C", 0.6667, 0.6667, 0.4802], ["C", 0.8333, 0.0, 0.4802], ["C", 0.6667, 0.1667, 0.4802], ["C", 0.8333, 0.5, 0.4802], ["C", 0.0, 0.8333, 0.4802], ["C", 0.0, 0.3333, 0.4802], ["Si", 0.1667, 0.6667, 0.4385], ["Si", 0.3333, 0.0, 0.4385], ["Si", 0.1667, 0.1667, 0.4385], ["Si", 0.3333, 0.5, 0.4385], ["Si", 0.5, 0.8333, 0.4385], ["Si", 0.5, 0.3333, 0.4385], ["Si", 0.6667, 0.6667, 0.4385], ["Si", 0.8333, 0.0, 0.4385], ["Si", 0.6667, 0.1667, 0.4385], ["Si", 0.8333, 0.5, 0.4385], ["Si", 0.0, 0.8333, 0.4385], ["Si", 0.0, 0.3333, 0.4385], ["C", 1.0, 0.5, 0.4248], ["C", 0.1667, 0.8333, 0.4248], ["C", 0.0, 0.0, 0.4248], ["C", 0.1667, 0.3333, 0.4248], ["C", 0.3333, 0.6667, 0.4248], ["C", 0.3333, 0.1667, 0.4248], ["C", 0.5, 0.5, 0.4248], ["C", 0.6667, 0.8333, 0.4248], ["C", 0.5, 1.0, 0.4248], ["C", 0.6667, 0.3333, 0.4248], ["C", 0.8333, 0.6667, 0.4248], ["C", 0.8333, 0.1667, 0.4248], ["Si", 1.0, 0.5, 0.3829], ["Si", 0.1667, 0.8333, 0.3829], ["Si", 0.0, 0.0, 0.3829], ["Si", 0.1667, 0.3333, 0.3829], ["Si", 0.3333, 0.6667, 0.3829], ["Si", 0.3333, 0.1667, 0.3829], ["Si", 0.5, 0.5, 0.3829], ["Si", 0.6667, 0.8333, 0.3829], ["Si", 0.5, 1.0, 0.3829], ["Si", 0.6667, 0.3333, 0.3829], ["Si", 0.8333, 0.6667, 0.3829], ["Si", 0.8333, 0.1667, 0.3829], ["C", 0.1667, 0.6667, 0.369], ["C", 0.3333, 0.0, 0.369], ["C", 0.1667, 0.1667, 0.369], ["C", 0.3333, 0.5, 0.369], ["C", 0.5, 0.8333, 0.369], ["C", 0.5, 0.3333, 0.369], ["C", 0.6667, 0.6667, 0.369], ["C", 0.8333, 0.0, 0.369], ["C", 0.6667, 0.1667, 0.369], ["C", 0.8333, 0.5, 0.369], ["C", 0.0, 0.8333, 0.369], ["C", 0.0, 0.3333, 0.369], ["H", 0.1667, 0.6667, 0.3453], ["H", 0.3333, 0.0, 0.3453], ["H", 0.1667, 0.1667, 0.3453], ["H", 0.3333, 0.5, 0.3453], ["H", 0.5, 0.8333, 0.3453], ["H", 0.5, 0.3333, 0.3453], ["H", 0.6667, 0.6667, 0.3453], ["H", 0.8333, 0.0, 0.3453], ["H", 0.6667, 0.1667, 0.3453], ["H", 0.8333, 0.5, 0.3453], ["H", 0.0, 0.8333, 0.3453], ["H", 0.0, 0.3333, 0.3453], ["Si", 0.0002, 0.5008, 0.0008], ["Si", 0.1669, 0.8352, 0.0006], ["Si", 0.9964, 0.0044, 0.9989], ["Si", 0.1641, 0.3369, 0.0006], ["Si", 0.3344, 0.6724, 0.9994], ["Si", 0.3335, 0.1702, 0.9998], ["Si", 0.4981, 0.4962, 0.999], ["Si", 0.6681, 0.8341, 0.9999], ["Si", 0.5, 0.9996, 0.0028], ["Si", 0.6673, 0.3299, 0.0008], ["Si", 0.8362, 0.6678, 0.9993], ["Si", 0.8275, 0.1631, 0.0001], ["C", 0.1667, 0.6678, 0.0142], ["C", 0.3324, 0.0023, 0.014], ["C", 0.1659, 0.1691, 0.0131], ["C", 0.3342, 0.5034, 0.0128], ["C", 0.5013, 0.8328, 0.0144], ["C", 0.5012, 0.3334, 0.014], ["C", 0.6661, 0.6647, 0.0122], ["C", 0.8315, 0.0003, 0.0146], ["C", 0.6658, 0.1655, 0.0154], ["C", 0.8329, 0.5, 0.0138], ["C", 0.0002, 0.8373, 0.013], ["C", 0.9956, 0.3319, 0.0137], ["Si", 0.1668, 0.6667, 0.0557], ["Si", 0.3328, 0.0007, 0.0557], ["Si", 0.1662, 0.1668, 0.0552], ["Si", 0.3338, 0.5011, 0.0551], ["Si", 0.5004, 0.8328, 0.0558], ["Si", 0.5003, 0.3333, 0.0555], ["Si", 0.6665, 0.666, 0.0549], ["Si", 0.8329, 0.0001, 0.0557], ["Si", 0.6668, 0.1664, 0.0563], ["Si", 0.8331, 0.5, 0.0555], ["Si", 1.0, 0.8343, 0.0552], ["Si", 0.9986, 0.3326, 0.0556], ["C", 0.1667, 0.5, 0.0694], ["C", 0.3333, 0.8333, 0.0694], ["C", 0.1667, 1.0, 0.0694], ["C", 0.3333, 0.3333, 0.0694], ["C", 0.5, 0.6667, 0.0694], ["C", 0.5, 0.1667, 0.0694], ["C", 0.6667, 0.5, 0.0694], ["C", 0.8333, 0.8333, 0.0694], ["C", 0.6667, 1.0, 0.0694], ["C", 0.8333, 0.3333, 0.0694], ["C", 0.0, 0.6667, 0.0694], ["C", 0.0, 0.1667, 0.0694], ["Si", 0.1667, 0.5, 0.1112], ["Si", 0.3333, 0.8333, 0.1112], ["Si", 0.1667, 1.0, 0.1112], ["Si", 0.3333, 0.3333, 0.1112], ["Si", 0.5, 0.6667, 0.1112], ["Si", 0.5, 0.1667, 0.1112], ["Si", 0.6667, 0.5, 0.1112], ["Si", 0.8333, 0.8333, 0.1112], ["Si", 0.6667, 1.0, 0.1112], ["Si", 0.8333, 0.3333, 0.1112], ["Si", 0.0, 0.6667, 0.1112], ["Si", 0.0, 0.1667, 0.1112], ["C", 0.1667, 0.6667, 0.1252], ["C", 0.3333, 0.0, 0.1252], ["C", 0.1667, 0.1667, 0.1252], ["C", 0.3333, 0.5, 0.1252], ["C", 0.5, 0.8333, 0.1252], ["C", 0.5, 0.3333, 0.1252], ["C", 0.6667, 0.6667, 0.1252], ["C", 0.8333, 0.0, 0.1252], ["C", 0.6667, 0.1667, 0.1252], ["C", 0.8333, 0.5, 0.1252], ["C", 0.0, 0.8333, 0.1252], ["C", 0.0, 0.3333, 0.1252], ["Si", 0.1667, 0.6667, 0.1669], ["Si", 0.3333, 0.0, 0.1669], ["Si", 0.1667, 0.1667, 0.1669], ["Si", 0.3333, 0.5, 0.1669], ["Si", 0.5, 0.8333, 0.1669], ["Si", 0.5, 0.3333, 0.1669], ["Si", 0.6667, 0.6667, 0.1669], ["Si", 0.8333, 0.0, 0.1669], ["Si", 0.6667, 0.1667, 0.1669], ["Si", 0.8333, 0.5, 0.1669], ["Si", 0.0, 0.8333, 0.1669], ["Si", 0.0, 0.3333, 0.1669], ["C", 1.0, 0.5, 0.1807], ["C", 0.1667, 0.8333, 0.1807], ["C", 0.0, 0.0, 0.1807], ["C", 0.1667, 0.3333, 0.1807], ["C", 0.3333, 0.6667, 0.1807], ["C", 0.3333, 0.1667, 0.1807], ["C", 0.5, 0.5, 0.1807], ["C", 0.6667, 0.8333, 0.1807], ["C", 0.5, 1.0, 0.1807], ["C", 0.6667, 0.3333, 0.1807], ["C", 0.8333, 0.6667, 0.1807], ["C", 0.8333, 0.1667, 0.1807], ["Si", 1.0, 0.5, 0.2225], ["Si", 0.1667, 0.8333, 0.2225], ["Si", 0.0, 0.0, 0.2225], ["Si", 0.1667, 0.3333, 0.2225], ["Si", 0.3333, 0.6667, 0.2225], ["Si", 0.3333, 0.1667, 0.2225], ["Si", 0.5, 0.5, 0.2225], ["Si", 0.6667, 0.8333, 0.2225], ["Si", 0.5, 1.0, 0.2225], ["Si", 0.6667, 0.3333, 0.2225], ["Si", 0.8333, 0.6667, 0.2225], ["Si", 0.8333, 0.1667, 0.2225], ["C", 0.1667, 0.6667, 0.2364], ["C", 0.3333, 0.0, 0.2364], ["C", 0.1667, 0.1667, 0.2364], ["C", 0.3333, 0.5, 0.2364], ["C", 0.5, 0.8333, 0.2364], ["C", 0.5, 0.3333, 0.2364], ["C", 0.6667, 0.6667, 0.2364], ["C", 0.8333, 0.0, 0.2364], ["C", 0.6667, 0.1667, 0.2364], ["C", 0.8333, 0.5, 0.2364], ["C", 0.0, 0.8333, 0.2364], ["C", 0.0, 0.3333, 0.2364], ["H", 0.1667, 0.6667, 0.2601], ["H", 0.3333, 0.0, 0.2601], ["H", 0.1667, 0.1667, 0.2601], ["H", 0.3333, 0.5, 0.2601], ["H", 0.5, 0.8333, 0.2601], ["H", 0.5, 0.3333, 0.2601], ["H", 0.6667, 0.6667, 0.2601], ["H", 0.8333, 0.0, 0.2601], ["H", 0.6667, 0.1667, 0.2601], ["H", 0.8333, 0.5, 0.2601], ["H", 0.0, 0.8333, 0.2601], ["H", 0.0, 0.3333, 0.2601], ["Ti", 0.6844, 0.4133, 0.8971], ["Ti", 0.6796, 0.7274, 0.7753], ["O", 0.6812, 0.8419, 0.9637], ["Ti", 0.3311, 0.1895, 0.6802], ["O", 0.3565, 0.5322, 0.6871], ["O", 0.2937, 0.3304, 0.9192], ["O", 0.8273, 0.9726, 0.6904], ["O", 0.8494, 0.3768, 0.7402], ["O", 0.29, 0.2919, 0.7613], ["O", 0.5317, 0.9061, 0.8524], ["O", 0.1752, 0.1492, 0.7029], ["O", 0.0107, 0.3617, 0.6899], ["O", 0.1518, 0.7369, 0.9154], ["O", 0.3953, 0.0763, 0.6953], ["O", 0.3851, 0.0157, 0.8057], ["O", 0.782, 0.1068, 0.7555], ["Ti", 0.7163, 0.4626, 0.8179], ["O", 0.9868, 0.0357, 0.7534], ["O", 0.0118, 0.3983, 0.8437], ["O", 0.6732, 0.2526, 0.8113], ["Si", 0.1953, 0.6444, 0.7634], ["O", 0.8717, 0.5202, 0.9122], ["O", 0.5411, 0.3813, 0.8012], ["O", 0.693, 0.7692, 0.8544], ["Ti", 0.3374, 0.8494, 0.9411], ["O", 0.1412, 0.5765, 0.7963], ["O", 0.1737, 0.8312, 0.9642], ["O", 0.6687, 0.5823, 0.9006], ["O", 0.0575, 0.7908, 0.803], ["O", 0.8533, 0.6591, 0.6413], ["Ti", 0.5403, 0.0101, 0.8881], ["O", 0.6479, 0.6471, 0.6912], ["Ti", 0.689, 0.9182, 0.8389], ["O", 0.9805, 0.0007, 0.641], ["O", 0.4735, 0.3678, 0.6896], ["Si", 0.8379, 0.9974, 0.6544], ["O", 0.2276, 0.4056, 0.8119], ["O", 0.1504, 0.9876, 0.8528], ["O", 0.8021, 0.1451, 0.9635], ["O", 0.9635, 0.7928, 0.6948], ["O", 0.7635, 0.6526, 0.8018], ["Ti", 0.1769, 0.1226, 0.742], ["O", 0.6983, 0.2336, 0.9022], ["O", 0.6665, 0.4113, 0.8558], ["O", 0.1843, 0.5178, 0.8983], ["O", 0.1552, 0.3539, 0.965], ["Ti", 0.8157, 0.9788, 0.9394], ["O", 0.4976, 0.9949, 0.9666], ["Si", 0.4118, 0.3274, 0.9417], ["O", 0.8106, 0.6964, 0.7481], ["Ti", 0.7589, 0.2652, 0.7708], ["O", 0.859, 0.6691, 0.9634], ["O", 0.6929, 0.3211, 0.6417], ["O", 0.5231, 0.3163, 0.9196], ["O", 0.8604, 0.4919, 0.6894], ["Ti", 0.4827, 0.1811, 0.8273], ["O", 0.0365, 0.0843, 0.8119], ["O", 0.9953, 0.4909, 0.6412], ["Ti", 0.3723, 0.3936, 0.7938], ["Ti", 0.8354, 0.3412, 0.6684], ["Ti", 0.9746, 0.2494, 0.8703], ["O", 0.0052, 0.5099, 0.9642], ["O", 0.5012, 0.9943, 0.6414], ["Ti", 0.7113, 0.0034, 0.7203], ["O", 0.1718, 0.3581, 0.6417], ["O", 0.0634, 0.6678, 0.7492], ["O", 0.7375, 0.9081, 0.7973], ["O", 0.4852, 0.4717, 0.9629], ["O", 0.8238, 0.092, 0.8541], ["O", 0.5271, 0.9074, 0.7072], ["O", 0.9215, 0.7063, 0.8603], ["O", 0.3131, 0.6563, 0.6403], ["O", 0.8589, 0.4826, 0.7904], ["Ti", 0.2006, 0.5138, 0.6666], ["O", 0.6918, 0.86, 0.6409], ["Ti", 0.5226, 0.032, 0.6804], ["O", 0.6697, 0.3051, 0.9651], ["O", 0.4819, 0.1157, 0.8626], ["Ti", 0.0929, 0.8017, 0.8429], ["Si", 0.0819, 0.4176, 0.8111], ["O", 0.9762, 0.0162, 0.9634], ["Ti", 0.9303, 0.6677, 0.7765], ["O", 0.6731, 0.0042, 0.9163], ["Si", 0.2291, 0.6832, 0.8907], ["Ti", 0.0022, 0.6868, 0.6671], ["Ti", 0.7946, 0.742, 0.8835], ["Ti", 0.3924, 0.9887, 0.7669], ["O", 0.1463, 0.8156, 0.6419], ["O", 0.5672, 0.1426, 0.7571], ["O", 0.8593, 0.8912, 0.9092], ["Ti", 0.6462, 0.1566, 0.9401], ["O", 0.3196, 0.2267, 0.8247], ["O", 0.499, 0.5905, 0.7804], ["O", 0.3392, 0.7022, 0.9633], ["O", 0.3939, 0.7962, 0.9024], ["O", 0.3389, 0.1862, 0.9636], ["O", 0.696, 0.8395, 0.7385], ["Si", 0.157, 0.129, 0.8381], ["Ti", 0.8021, 0.7768, 0.7107], ["O", 0.1208, 0.218, 0.8623], ["O", 0.3456, 0.7961, 0.7639], ["Ti", 0.0186, 0.4913, 0.7178], ["O", 0.322, 0.1645, 0.641], ["O", 0.2452, 0.0049, 0.7509], ["Ti", 0.9822, 0.6349, 0.9412], ["O", 0.5081, 0.5176, 0.6417], ["O", 0.8404, 0.147, 0.6417], ["O", 0.7115, 0.1606, 0.6918], ["O", 0.983, 0.2335, 0.911], ["O", 0.1752, 0.5165, 0.7412], ["Si", 0.4962, 0.5204, 0.6771], ["O", 0.1361, 0.6376, 0.6883], ["Ti", 0.9118, 0.0824, 0.7841], ["O", 0.9551, 0.2806, 0.791], ["O", 0.4433, 0.0335, 0.9196], ["O", 0.1978, 0.721, 0.8581], ["Ti", 0.1555, 0.374, 0.9259]]}, "definitions": "The barrier for holes is the channel's valence edge less the insulator's, and that for electrons is the insulator's conduction edge less the channel's. By our own rule, the glass's valence edge passes over one filled level for every 20 anions, which in oxides usually puts it 0.2 to 0.7 eV under the highest, and with nitrogen can put it further. Its conduction edge passes over up to as many empty levels that are spread over fewer than ten atoms.", "notes_on_the_results": {"known_limit": "Against 12 measured cases on GaN and SiC, ten of this method's conduction edges were within about 0.8 eV, as often high as low. MgO's was about 3 eV too low, and that of an oxide of Al and Ti 1.5 eV too high. So a change in the barrier for electrons between insulators was no better than predicting none. "}, "run_times": ["r²SCAN and HSE06 on the channel's crystal (8 atoms): 8 s on 16 vCPUs (Intel Xeon).", "melt, quench and vibrations of the glass with PET-MAD, 6 runs (105 atoms): 2,420 to 3,205 s each on 4 vCPUs (AMD EPYC).", "r²SCAN relaxation of the glass in the DFT code, 6 runs (105 atoms): 201 to 1,240 s each on 16 vCPUs (AMD EPYC, Intel Xeon).", "levels of the glass in the DFT code, once with HSE06 and twice with dielectric-dependent PBE0, 6 runs (105 atoms): 332 to 901 s each on 16 vCPUs (AMD EPYC, Intel Xeon).", "melt and quench of the insulator on the channel with PET-MAD, 10 runs (285 atoms): 580 to 1,775 s each on 16 vCPUs (AMD EPYC, Intel Xeon).", "r²SCAN relaxation of the stack in the DFT code, 10 runs (381 atoms): 153 to 373 s each on 16 vCPUs (AMD EPYC, Intel Xeon)."]}